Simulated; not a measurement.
{"formula": "BaPdCuAl", "space_group": "R3m", "property": "Bader charges", "method": {"name": "r²SCAN, with Bader's analysis of the density", "program": "our DFT code", "known_error": "In our tests on over 100 crystals, our DFT code's and VASP's mean charges of an element differed by 0.01 e in the median, and by about 0.3 e at most, in perchlorates, where our DFT code's match a calculation with all the electrons."}, "notes": ["A Bader charge is not an oxidation state: in a salt it's usually smaller, and in an alloy it also counts how the atoms share the space.", "Our own script averages the atoms' charges, and gives any maximum of the density on a bond between two like atoms of a non-metal or metalloid to those atoms.", "Electrons between the atoms, as in an electride, count as an atom's unless the density has a maximum there."], "structure": {"cell": {"a": 4.381, "c": 17.071}, "sites": [["Ba", "3a", 0, 0, 0], ["Pd", "3a", 0, 0, 0.1902], ["Cu", "3a", 0, 0, 0.8125], ["Al", "3a", 0, 0, 0.504]], "relaxed_in": "r²SCAN", "starting_structure": "a calculated one from the Alexandria database"}, "values": {"mean_charges_e": {"Ba": 1.22, "Pd": -1.7, "Cu": -0.74, "Al": 1.22}, "mean_basin_volumes_Å3": {"Ba": 30.0, "Pd": 28.9, "Cu": 21.5, "Al": 14.2}}, "ground_state": {"method": "r²SCAN", "program": "our DFT code", "energy_above_hull_meV_per_atom": 8, "magnetic_order": "none"}, "run_times": {"this_property": ["Our DFT code, r²SCAN single point with Bader charges (4 atoms, 2,560 k-points): 41 s on 4 vCPUs (AMD EPYC)."]}}